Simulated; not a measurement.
{"material": "amorphous SiO₂/largely crystalline HfO₂ with an oxide layer of 75% La and 25% Ba", "family": "dipole layers between amorphous silica and largely crystalline hafnia", "design": {"dopant": "La", "codopant": "Ba", "share": 25}, "added_cations_1e14_per_cm2": {"Ba": 1.81, "La": 5.44}, "method": "Learned potentials made this structure. NEP89 quenched the two films, and PET-MAD relaxed them, and then, with every mass set to 25 u, melted the middle of the stack at 5000 K, held it at 3200 K for 4.5 ps, cooled it to 1400 K in 9 ps and then to 100 K, and relaxed it. r²SCAN at 500 eV (PAW, Γ point, dipole correction) then relaxed it for up to 12 steps, towards 0.12 eV/Å. Atoms tagged 0 stayed where the potentials put them, and those tagged 2 moved as one body. The undoped stacks' and crystalline oxides' values were calculated beforehand in the DFT code, with the same PAW files. A threshold shift is the vacuum step of a blank, which is the same stack with a layer of HfO₂, less this stack's.", "check_against_measurements": "This method missed its check: for six elements, differences between mean shifts were 0.32 V off, where 0.25 was allowed and predicting no change gives 0.44. That supports a large change's direction, and not its size. The other quantities are unchecked. No measured shift was compared for Ba.", "limits": "There is no silicon channel, gate metal or fixed charge, and the layer was put at the interface by hand. The potentials have no explicit long-range electrostatics. PET-MAD's energies favour large dipoles more than r²SCAN's do, so it probably exaggerates differences between layers. The slab's free faces can set its gap. The melt's height is fixed by an assumed volume for each oxide, which the added thickness mostly repeats.", "note": "This is one small glass. Its step scatters from glass to glass by 0.6 to 1.2 V, depending on the layer, so only the mean of many is a prediction. A state's shares are as the DFT code divides it among the atoms, and another division would give other shares.", "zero_of_the_shifts": "The blank only adds HfO₂ to HfO₂, which should shift nothing, yet its vacuum step lies 0.26 ± 0.05 V from that of the stack with no layer, for an unknown cause. So the zero of these shifts is unsure by about that much, and those from the blank were mostly more negative than the measured ones.", "threshold_shift_of_all_cells_V": {"mean": -0.888, "standard_error": 0.074, "cells": 128, "mean_from_the_stack_with_no_layer": -0.624}, "r2SCAN": {"vacuum_step_hafnia_less_silica_eV": -2.128, "slab_gap_eV": 3.41, "highest_filled_state_shares": {"Si": 0.01, "O": 0.93, "Hf": 0.0, "La": 0.05, "Ba": 0.0}, "lowest_empty_state_shares": {"Si": 0.0, "O": 0.39, "Hf": 0.61, "La": 0.0, "Ba": 0.0}, "threshold_shift_V": 0.655, "largest_force_left_eV_per_angstrom": 0.109, "dopants": {"Ba": {"effective_coordination_number": 5.69, "oxygen_bond_angstrom": 2.807, "share_of_its_oxygens_on_Si": 0.25, "share_of_its_oxygens_on_Hf": 0.75}, "La": {"effective_coordination_number": 5.25, "oxygen_bond_angstrom": 2.423, "share_of_its_oxygens_on_Si": 0.58, "share_of_its_oxygens_on_Hf": 0.33}}, "Si_O_Si_bridges": 42, "oxygens_on_one_Si": 12, "O_O_bonds": 0}, "structure_from_the_learned_potentials": {"cell_angstrom": [10.5, 10.5, 29.0], "elements": "Si Si O O O O O Si O O Si O O O Si O O O Si O O Si Si O O O O Si O O O O Si O Si O Si O Si O O O O O Si O Si Si Si O O Si Si O O O O O O Si O O O O O Si O Si Si O Si O O O O Hf O Hf Hf Hf O O O O O O Hf Hf Hf O O O Hf Hf Hf O O O O O Hf O O O O Hf Hf O O Hf O Hf O O O Hf Hf O O O Hf Hf O O Hf O Hf Hf O Hf O Hf O O O O O O O O O O O O O O La O O O La O O La O Ba O La La O La Ba O", "tags": "0001110101000000110010010001101100011110110111111000000001011011000101102221221221121121121221121121222211112222121212121211112221221111111122221111111111111111111", "positions_angstrom": [[7.484, 8.54, 5.992], [7.099, 0.85, 5.98], [1.597, 6.34, 5.65], [6.027, 0.618, 11.636], [5.308, 5.184, 11.805], [8.283, 2.055, 10.6], [4.735, 9.194, 8.658], [2.537, 9.32, 11.555], [6.748, 2.186, 5.114], [9.858, 4.091, 9.922], [2.865, 2.581, 6.117], [6.34, 3.605, 7.225], [8.898, 7.745, 6.039], [1.711, 3.65, 5.68], [1.023, 4.974, 6.291], [5.766, 0.5, 6.88], [3.946, 6.506, 14.207], [10.163, 7.353, 12.159], [5.43, 6.338, 5.756], [4.28, 2.982, 5.477], [5.962, 2.843, 10.682], [6.027, 9.98, 8.131], [9.657, 0.68, 7.811], [10.075, 4.716, 12.671], [5.428, 6.012, 7.371], [2.886, 7.628, 7.606], [1.308, 4.886, 7.893], [5.707, 2.47, 14.19], [2.928, 7.957, 12.337], [9.919, 5.189, 6.099], [6.663, 0.467, 9.238], [1.734, 3.33, 9.869], [6.574, 5.019, 8.007], [10.076, 2.051, 8.605], [5.82, 3.424, 5.684], [0.07, 1.863, 11.446], [6.81, 1.461, 10.481], [7.174, 2.852, 13.703], [2.594, 7.285, 13.812], [6.456, 7.503, 5.326], [3.692, 1.678, 10.357], [1.625, 5.993, 13.382], [7.07, 8.876, 7.54], [1.892, 1.743, 13.444], [5.374, 4.352, 10.473], [6.595, 4.991, 9.597], [0.453, 5.962, 12.181], [4.468, 1.183, 11.746], [0.668, 0.971, 12.674], [3.097, 2.569, 7.716], [2.08, 8.963, 5.52], [1.762, 10.338, 6.351], [2.645, 7.499, 6.002], [8.332, 1.097, 7.0], [2.472, 10.2, 7.794], [7.482, 9.965, 5.18], [10.321, 6.966, 8.05], [2.552, 8.847, 10.012], [4.007, 6.961, 5.312], [0.858, 4.663, 9.46], [4.535, 2.219, 13.009], [2.395, 1.121, 5.596], [9.458, 10.068, 8.946], [4.106, 4.166, 9.507], [0.201, 0.15, 6.68], [9.241, 6.435, 6.929], [7.943, 5.784, 7.62], [9.803, 2.452, 10.148], [3.154, 8.936, 8.528], [1.177, 10.094, 11.863], [3.162, 2.855, 9.314], [5.884, 4.93, 5.028], [5.537, 4.203, 21.956], [5.539, 7.704, 21.949], [8.065, 0.71, 22.15], [0.208, 7.718, 19.736], [8.062, 7.708, 22.147], [4.28, 0.703, 23.533], [5.435, 0.616, 19.81], [9.53, 4.206, 23.545], [2.81, 7.7, 22.14], [3.659, 3.82, 19.015], [1.871, 7.713, 18.338], [0.29, 0.716, 21.952], [1.217, 4.28, 18.193], [3.633, 1.079, 19.068], [4.282, 4.202, 23.538], [5.859, 9.922, 16.128], [2.807, 9.574, 18.502], [5.57, 2.456, 23.913], [6.371, 4.689, 18.012], [0.286, 4.204, 21.962], [9.531, 7.707, 23.534], [8.102, 5.972, 18.354], [0.025, 4.378, 19.837], [3.131, 2.449, 23.968], [1.521, 9.502, 20.267], [1.303, 0.476, 18.057], [0.322, 9.458, 23.896], [4.305, 9.218, 19.755], [1.699, 9.454, 22.429], [0.288, 7.702, 21.951], [2.814, 0.707, 22.142], [3.132, 9.452, 23.954], [9.486, 6.13, 19.991], [0.095, 0.521, 19.803], [5.475, 4.344, 19.719], [8.14, 5.922, 16.413], [8.381, 5.962, 23.966], [9.534, 0.708, 23.536], [5.541, 0.714, 21.954], [1.695, 2.454, 22.442], [1.483, 5.913, 20.268], [5.57, 9.455, 23.9], [5.088, 3.722, 15.035], [6.947, 5.956, 22.438], [2.334, 2.463, 18.287], [8.062, 4.207, 22.159], [5.735, 1.132, 15.144], [3.132, 5.956, 23.964], [5.617, 7.695, 19.874], [6.949, 9.458, 22.437], [1.032, 2.424, 20.089], [7.895, 9.709, 16.455], [8.109, 9.467, 18.462], [6.274, 2.471, 20.142], [4.279, 7.701, 23.528], [1.694, 5.951, 22.441], [8.383, 9.457, 23.965], [2.684, 5.746, 18.389], [0.321, 5.958, 23.912], [6.946, 2.458, 22.444], [2.432, 2.353, 16.321], [9.035, 0.837, 18.635], [6.803, 9.492, 20.291], [4.315, 6.24, 19.466], [6.764, 5.945, 20.313], [3.308, 5.441, 16.584], [9.503, 9.336, 20.096], [10.362, 0.357, 13.947], [8.383, 2.456, 23.972], [5.57, 5.955, 23.905], [0.322, 2.453, 23.915], [2.811, 4.203, 22.156], [8.951, 4.064, 18.698], [1.091, 5.807, 10.615], [5.743, 7.6, 12.453], [3.749, 10.273, 12.093], [5.95, 8.428, 14.892], [6.3, 0.278, 18.07], [9.357, 8.046, 9.944], [7.103, 6.199, 13.77], [7.386, 7.671, 11.057], [7.852, 4.614, 12.398], [1.866, 8.384, 14.724], [7.805, 2.492, 17.053], [6.709, 7.732, 18.211], [5.798, 6.038, 15.754], [2.831, 4.048, 14.692], [9.381, 7.814, 18.108], [1.823, 0.218, 15.292], [9.098, 7.886, 14.868], [3.843, 9.712, 16.787]]}, "structure_after_r2SCAN": {"cell_angstrom": [10.5, 10.5, 29.0], "elements": "Si Si O O O O O Si O O Si O O O Si O O O Si O O Si Si O O O O Si O O O O Si O Si O Si O Si O O O O O Si O Si Si Si O O Si Si O O O O O O Si O O O O O Si O Si Si O Si O O O O Hf O Hf Hf Hf O O O O O O Hf Hf Hf O O O Hf Hf Hf O O O O O Hf O O O O Hf Hf O O Hf O Hf O O O Hf Hf O O O Hf Hf O O Hf O Hf Hf O Hf O Hf O O O O O O O O O O O O O O La O O O La O O La O Ba O La La O La Ba O", "tags": "0001110101000000110010010001101100011110110111111000000001011011000101102221221221121121121221121121222211112222121212121211112221221111111122221111111111111111111", "positions_angstrom": [[7.484, 8.54, 5.992], [7.099, 0.85, 5.98], [1.597, 6.34, 5.65], [5.995, 0.624, 11.585], [5.208, 5.148, 11.771], [8.182, 2.203, 10.466], [4.735, 9.194, 8.658], [2.492, 9.376, 11.519], [6.748, 2.186, 5.114], [9.817, 4.164, 9.858], [2.865, 2.581, 6.117], [6.34, 3.605, 7.225], [8.898, 7.745, 6.039], [1.711, 3.65, 5.68], [1.023, 4.974, 6.291], [5.766, 0.5, 6.88], [4.089, 6.655, 14.016], [10.275, 7.334, 12.138], [5.43, 6.338, 5.756], [4.28, 2.982, 5.477], [5.784, 2.777, 10.522], [6.027, 9.98, 8.131], [9.657, 0.68, 7.811], [10.166, 4.703, 12.598], [5.428, 6.012, 7.371], [2.886, 7.628, 7.606], [1.308, 4.886, 7.893], [5.88, 2.586, 13.876], [2.865, 7.999, 12.256], [9.919, 5.189, 6.099], [6.688, 0.427, 9.239], [1.652, 3.299, 9.86], [6.574, 5.019, 8.007], [10.076, 2.051, 8.605], [5.82, 3.424, 5.684], [-0.065, 1.9, 11.389], [6.763, 1.493, 10.429], [7.253, 3.008, 13.214], [2.653, 7.296, 13.728], [6.456, 7.503, 5.326], [3.583, 1.625, 10.296], [1.749, 5.956, 13.305], [7.07, 8.876, 7.54], [1.916, 1.842, 13.211], [5.276, 4.326, 10.439], [6.534, 4.941, 9.591], [0.559, 5.936, 12.134], [4.431, 1.202, 11.656], [0.629, 1.072, 12.578], [3.097, 2.569, 7.716], [2.08, 8.963, 5.52], [1.762, 10.338, 6.351], [2.645, 7.499, 6.002], [8.332, 1.097, 7.0], [2.472, 10.2, 7.794], [7.482, 9.965, 5.18], [10.321, 6.966, 8.05], [2.515, 8.878, 9.99], [4.007, 6.961, 5.312], [0.852, 4.671, 9.436], [4.536, 2.284, 12.882], [2.395, 1.121, 5.596], [9.45, 10.079, 8.949], [3.978, 4.198, 9.512], [0.201, 0.15, 6.68], [9.241, 6.435, 6.929], [7.943, 5.784, 7.62], [9.731, 2.521, 10.091], [3.154, 8.936, 8.528], [1.131, 10.154, 11.818], [3.089, 2.848, 9.3], [5.884, 4.93, 5.028], [5.664, 4.148, 21.518], [5.666, 7.649, 21.511], [8.192, 0.655, 21.712], [0.36, 7.676, 19.287], [8.189, 7.653, 21.709], [4.408, 0.649, 23.095], [5.593, 0.574, 19.386], [9.657, 4.151, 23.107], [2.938, 7.646, 21.702], [3.82, 3.78, 18.622], [2.033, 7.667, 17.931], [0.417, 0.662, 21.514], [1.366, 4.212, 17.778], [3.785, 1.026, 18.699], [4.409, 4.147, 23.101], [6.027, 10.005, 15.72], [2.981, 9.516, 18.098], [5.697, 2.401, 23.475], [6.555, 4.607, 17.607], [0.413, 4.149, 21.524], [9.658, 7.652, 23.096], [8.28, 5.884, 17.952], [0.187, 4.312, 19.414], [3.258, 2.395, 23.53], [1.673, 9.458, 19.839], [1.472, 0.427, 17.632], [0.449, 9.404, 23.458], [4.478, 9.157, 19.322], [1.826, 9.4, 21.991], [0.415, 7.648, 21.513], [2.942, 0.652, 21.705], [3.259, 9.397, 23.516], [9.66, 6.076, 19.549], [0.252, 0.476, 19.36], [5.642, 4.278, 19.286], [8.386, 5.745, 16.044], [8.508, 5.907, 23.529], [9.661, 0.653, 23.098], [5.668, 0.659, 21.516], [1.822, 2.399, 22.004], [1.636, 5.861, 19.851], [5.697, 9.4, 23.463], [5.271, 3.775, 14.794], [7.074, 5.901, 22.0], [2.516, 2.422, 17.914], [8.189, 4.152, 21.721], [6.048, 1.247, 14.809], [3.259, 5.902, 23.526], [5.79, 7.635, 19.43], [7.076, 9.404, 21.999], [1.2, 2.367, 19.692], [8.043, 9.684, 16.05], [8.262, 9.449, 18.04], [6.433, 2.417, 19.755], [4.406, 7.646, 23.09], [1.821, 5.896, 22.003], [8.51, 9.402, 23.527], [2.823, 5.698, 17.975], [0.448, 5.904, 23.475], [7.073, 2.403, 22.006], [2.645, 2.31, 15.97], [9.218, 0.796, 18.174], [6.964, 9.432, 19.857], [4.503, 6.202, 18.966], [6.919, 5.89, 19.892], [3.426, 5.369, 16.197], [9.661, 9.294, 19.658], [10.372, 0.512, 13.893], [8.51, 2.402, 23.534], [5.697, 5.9, 23.467], [0.449, 2.399, 23.478], [2.938, 4.148, 21.718], [9.109, 3.972, 18.317], [1.165, 5.805, 10.569], [5.738, 7.625, 12.281], [3.71, 10.308, 12.085], [6.034, 8.56, 14.464], [6.483, 0.259, 17.673], [9.463, 8.049, 9.934], [7.12, 6.266, 13.571], [7.545, 7.315, 10.975], [7.965, 4.921, 12.0], [1.858, 8.325, 14.659], [8.149, 2.507, 16.442], [6.867, 7.649, 17.757], [5.901, 6.037, 15.504], [2.986, 3.944, 14.285], [9.543, 7.78, 17.668], [1.93, 0.207, 15.044], [9.29, 7.81, 14.666], [4.012, 9.752, 16.397]]}, "run_times": ["melt and quench of 2 cells with the learned potential PET-MAD, 64 runs (163 atoms): 2,052 to 6,384 s each on 4 vCPUs (AMD EPYC, Intel Xeon).", "r²SCAN relaxation, 128 runs (163 atoms): 150 to 1,364 s each on 16 vCPUs (AMD EPYC, Intel Xeon).", "HSE06 single point, 4 runs (163 atoms): 572 to 714 s each on 16 vCPUs (AMD EPYC)."]}